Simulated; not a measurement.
{"formula": "K2HoScTe4", "space_group": "P2/m", "property": "band gap", "method": {"name": "HSE06, without phonons or spin–orbit coupling, but for the values that name the coupling", "program": "our DFT code", "known_error": "In our tests on six semiconductors with 4f electrons in the core, HSE06's gap was narrower than the measured one, mostly an edge of absorption, by 0.35 eV on average and by up to 0.6."}, "notes": ["Real 4f levels can lie within the gap, and absorb light below it.", "Coordinates of k are in the reciprocal axes of the conventional cell.", "The remaining notes are on the crystal's structure and ground state.", "Ho is calculated as trivalent, with its 4f electrons held in the core, so their moment and levels are left out. Its PAW file is pslibrary's, regenerated with an added f projector that was set by agreement with VASP.", "The ground state's values with spin–orbit coupling are our DFT code's without it, plus the changes that VASP finds in r²SCAN, since our DFT code can't add it with our PAW files that hold 4f electrons in the core."], "caution": "The crystal's structure or ground state is in some doubt; see the notes after the results.", "values": {"band_gap_eV": 1.7, "gap_type": "direct", "valence_top_at": "Γ", "conduction_bottom_at": "Γ", "least_direct_gap_eV": 1.7, "band_gap_with_spin_orbit_eV": 1.41, "least_direct_gap_with_spin_orbit_eV": 1.41}, "structure": {"cell": {"a": 7.55, "b": 4.361, "c": 8.464, "beta": 107.29}, "sites": [["K", "1a", 0, 0, 0], ["K", "1e", 0.5, 0.5, 0], ["Ho", "1f", 0, 0.5, 0.5], ["Sc", "1g", 0.5, 0, 0.5], ["Te", "2m", 0.2445, 0, 0.7079], ["Te", "2n", 0.2742, 0.5, 0.2971]], "relaxed_in": "r²SCAN+rVV10", "starting_structure": "a calculated one from the Alexandria database"}, "ground_state": {"method": "r²SCAN+rVV10", "program": "our DFT code", "energy_above_hull_meV_per_atom": 6, "band_gap_eV": 1.25, "band_gap_with_spin_orbit_eV": 0.96, "magnetic_order_without_4f_moments": "none"}, "repeats": [{"of": "relaxation and ground state", "report": ["VASP relaxed K₂HoScTe₄ again in r²SCAN+rVV10, from our DFT code's structure but with its own starting spins, with VASP's own PAW files and energies of the elements. Our DFT code's values are in brackets.", "It has space group P2/m, with a = 7.563 Å (7.550 Å), b = 4.364 Å (4.361 Å), c = 8.474 Å (8.464 Å), β = 107.24° (107.29°), and no atom shifted by more than 0.002 Å within the cell.", "Formation energy: −1.558 eV per atom (−1.560).", "Volume: 33.39 Å³ per atom (33.27).", "Gap in HSE06: 1.69 eV (1.70).", "Gap in r²SCAN+rVV10: 1.26 eV (1.25).", "For the gap, VASP ran HSE06 on a coarse k-mesh. Its gap is corrected by the change in our DFT code's from that mesh to the ground state's, which is under 0.01 eV.", "VASP holds the 4f electrons of Ho in the core too. The f projector that our DFT code uses there was set by agreement with VASP, so this repeat isn't wholly independent."], "run_times": {"this_calculation": ["The learned potential PET-OMat, finite-difference Hessian to precondition DFT's relaxation (8 atoms): 17 s on 4 vCPUs (Intel Xeon).", "Our DFT code, HSE06 single point with band energies (8 atoms, 12 k-points, bands at 2 k-points): 62 s on 16 vCPUs (Intel Xeon)."]}}], "notes_on_the_results": {"notes": ["The conduction bands are as low at the zone-boundary point k = (0.5, 0.5, −0.5), to within 0.01 eV.", "The gap with spin–orbit coupling is HSE06's, less the 0.29 eV that the coupling takes from the gap in VASP's r²SCAN on this structure. That is only an estimate, and may be too wide, since VASP's band edges weren't searched for. The least direct gap with it is estimated in the same way. The coupling can't be added in our DFT code, since our PAW files with 4f electrons in the core are only scalar-relativistic.", "The remaining notes are on the crystal's structure and ground state.", "The ground state's band edges weren't searched for again with spin–orbit coupling, so its gap with that may be too wide."]}, "run_times": {"this_property": ["Our DFT code, HSE06 single point with band energies (8 atoms, 54 k-points, bands at 5 k-points): 3.8 min on 16 vCPUs (Intel Xeon)."]}}